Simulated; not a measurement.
{"property": "energy of a planar fault", "host": "ZnSe", "host_structure": "zinc-blende", "fault": "intrinsic stacking fault on (1 1 1)", "condition": "−2% of biaxial strain", "series": ["The intrinsic stacking fault on (1 1 1) in zinc-blende ZnSe, by biaxial strain"], "definition": "The energy is the excess over the perfect crystal, for each unit of the fault's area. The strain lies in the fault's plane, and the crystal is free along the normal.", "method": "r²SCAN, with plane waves and PAW, in a periodic cell of 28 atoms with no vacuum, and one fault in its 46 Å. The stacking defines the structure, so none was searched for. The atoms and the cell relaxed along the normal, keeping the threefold symmetry. The plane waves faded out smoothly about a cutoff of 450 eV, with Gaussian smearing of 0.01 eV, and energies are taken to zero width. It was relaxed on 7×7×1 k-points, and its energy is on 12×12×1. The DFT code's search for lower electronic states ran on each final structure, and included magnetic ones. HSE06, PBEsol and LDA repeated it as single points on r²SCAN's structures, at 300, 300 and 300 eV. The structures were scaled by 0.994 for PBEsol and 0.983 for LDA, which brings the pure host to that functional's own volume. HSE06 took the coarser mesh, and its energies add r²SCAN's change from that to the finer one. TASK gave band edges alone. There is no spin–orbit coupling, and no vibration or temperature. Neighbours are listed out to 2.99 Å, or to 1.22 times the nearest one's distance if that is more.", "known_errors": "Against measured intrinsic, I2 and single Shockley faults in 20 semiconductors, the median error was 10% (6 mJ/m²) in r²SCAN, 11% in HSE06, 18% in PBEsol and 29% in LDA. r²SCAN missed by a factor of 1.7 to 4.6 in ZnO, where it was low, and in GaN, InN, BeO, ZnS and ZnSe, where it was high. Other stackings' energies weren't checked. Cells half as long again moved 14 faults' energies by 1.2 mJ/m² (0.5%) on average, and at most by 9 (2.5%). The effect of strain or of carriers hasn't been checked against measurements.", "fault_energy_mJ_per_m2": {"r2SCAN": 13.3, "HSE06": 9.0, "PBEsol": 13.4, "LDA": 14.9}, "agreement": "The methods agree on the sign. They span 5.9, or 47% of their mean size.", "band_edges": {"about": "These are one-electron levels of the repeated cell, with no exciton. Each shift is from the perfect crystal's edge, aligned by the atoms' potentials midway between faults, and a narrowing over the gap means that the bands overlap. r²SCAN looked for the edges at the crystal's valleys and along lines of the plane's zone, and the other functionals took its best k-points, which are in the cell's first two reciprocal vectors. A share is a level's within 4 Å of a fault's middle, where 21% of the atoms lie. A level that the fault binds weakly or repels depends on the faults' spacing, and on the field that their steps of potential leave between them. A shift away from the gap comes from the repetition, and a lone fault has none. Against 12 measured falls of an exciton's energy at stacking faults, HSE06's narrowing had a median error of 23% (0.03 eV). It was within 15% for six of seven faults in 4H-SiC and 78% too large for the (4,1) fault, and 31 to 52% too small in GaN, ZnO and GaAs. Other boundaries' levels weren't checked. Cells half as long again moved five narrowings by 0.02 eV (14%) on average, and more than doubled 3C-SiC's, which is polar.", "HSE06": {"perfect_gap_eV": 2.447, "narrowing_eV": -0.001, "last_filled_level": {"shift_eV": 0.006, "share_near_a_fault": 0.31, "k_in_the_plane": [0.0, 0.0]}, "first_empty_level": {"shift_eV": 0.007, "share_near_a_fault": 0.19, "k_in_the_plane": [0.0, 0.0]}}, "r2SCAN": {"perfect_gap_eV": 1.898, "narrowing_eV": -0.002, "last_filled_level": {"shift_eV": 0.005, "share_near_a_fault": 0.3, "k_in_the_plane": [0.0, 0.0]}, "first_empty_level": {"shift_eV": 0.007, "share_near_a_fault": 0.19, "k_in_the_plane": [0.0, 0.0]}}, "TASK": {"perfect_gap_eV": 2.95, "narrowing_eV": -0.004, "last_filled_level": {"shift_eV": 0.004, "share_near_a_fault": 0.29, "k_in_the_plane": [0.0, 0.0]}, "first_empty_level": {"shift_eV": 0.008, "share_near_a_fault": 0.19, "k_in_the_plane": [0.0, 0.0]}}, "agreement_on_the_narrowing": "Every method is within 0.01 of zero."}, "rise_in_an_electron's_potential_energy_across_the_fault_towards_the_cation_face_eV": {"r2SCAN": -0.001, "HSE06": 0.003, "PBEsol": -0.006, "LDA": -0.012}, "at_the_fault_r2SCAN": {"energy_for_each_cell_of_the_plane_meV": 11.1, "area_of_that_cell_ang2": 13.35, "on_the_coarser_mesh_mJ_per_m2": 13.1, "expansion_along_the_normal_ang": 0.018, "layers_by_cubic_or_hexagonal_stacking": "cccccchhcccccc", "nearest_inequivalent_atoms": [{"element": "Se", "height_ang": -3.76, "stacking": "cubic", "neighbours_ang": "3 Zn at 2.429, 1 Zn at 2.446", "bader_charge_e": -0.84}, {"element": "Zn", "height_ang": -2.89, "stacking": "hexagonal", "neighbours_ang": "3 Se at 2.429, 1 Se at 2.451", "bader_charge_e": 0.84}, {"element": "Se", "height_ang": -0.44, "stacking": "hexagonal", "neighbours_ang": "3 Zn at 2.429, 1 Zn at 2.451", "bader_charge_e": -0.84}, {"element": "Zn", "height_ang": 0.44, "stacking": "hexagonal", "neighbours_ang": "3 Se at 2.429, 1 Se at 2.450", "bader_charge_e": 0.84}, {"element": "Se", "height_ang": 2.89, "stacking": "hexagonal", "neighbours_ang": "3 Zn at 2.428, 1 Zn at 2.450", "bader_charge_e": -0.84}, {"element": "Zn", "height_ang": 3.76, "stacking": "cubic", "neighbours_ang": "3 Se at 2.428, 1 Se at 2.445", "bader_charge_e": 0.84}]}, "perfect_crystal_r2SCAN": {"space_group": "F-43m (216)", "unstrained_cell_to_which_the_indices_refer": {"a_ang": 5.667, "b_ang": 5.667, "c_ang": 5.667, "alpha": 90.0, "beta": 90.0, "gamma": 90.0}, "bulk_modulus_at_fixed_shape_and_sites_GPa": 65, "unstrained_gap_eV": 1.88, "stress_xx_yy_zz_GPa_tension_positive": [-2.8, -2.8, 0.0], "atoms": [{"element": "Se", "neighbours_ang": "3 Zn at 2.427, 1 Zn at 2.447", "bader_charge_e": -0.84}, {"element": "Zn", "neighbours_ang": "3 Se at 2.427, 1 Se at 2.447", "bader_charge_e": 0.84}]}, "structure_r2SCAN": {"space_group": "P3m1 (156)", "cell_ang": [[3.927, 0.0, 0.0], [1.963, 3.401, 0.0], [0.0, 0.0, 46.41]], "atoms_ang": ["Zn 0.000 0.000 -0.009", "Se 0.000 0.000 2.437", "Zn 3.927 2.267 3.305", "Se 3.927 2.267 5.751", "Zn 1.963 1.134 6.619", "Se 1.963 1.134 9.065", "Zn 0.000 0.000 9.932", "Se 0.000 0.000 12.379", "Zn 3.927 2.267 13.246", "Se 3.927 2.267 15.693", "Zn 1.963 1.134 16.560", "Se 1.963 1.134 19.006", "Zn 0.000 0.000 19.877", "Se 0.000 0.000 22.328", "Zn 1.963 1.134 23.200", "Se 1.963 1.134 25.650", "Zn 0.000 0.000 26.519", "Se 0.000 0.000 28.965", "Zn 3.927 2.267 29.832", "Se 3.927 2.267 32.278", "Zn 1.963 1.134 33.146", "Se 1.963 1.134 35.592", "Zn 0.000 0.000 36.459", "Se 0.000 0.000 38.906", "Zn 3.927 2.267 39.773", "Se 3.927 2.267 42.220", "Zn 1.963 1.134 43.087", "Se 1.963 1.134 45.533"]}, "run_times": ["r²SCAN relaxation of the perfect crystal, in the DFT code (2 atoms): 9 s on 8 vCPUs (AMD EPYC).", "r²SCAN relaxation of a fault, with single points of it and of the perfect crystal, in the DFT code (28 atoms): 179 s on 16 vCPUs (AMD EPYC).", "HSE06 single points on r²SCAN's structures, in the DFT code (28 atoms): 398 s on 16 vCPUs (AMD EPYC).", "PBEsol search for the perfect crystal's volume, in the DFT code (2 atoms): 4 s on 8 vCPUs (AMD EPYC).", "PBEsol single points on r²SCAN's structures, in the DFT code (28 atoms): 117 s on 16 vCPUs (Intel Xeon 6975P-C).", "LDA search for the perfect crystal's volume, in the DFT code (2 atoms): 4 s on 8 vCPUs (AMD EPYC).", "LDA single points on r²SCAN's structures, in the DFT code (28 atoms): 68 s on 16 vCPUs (AMD EPYC).", "TASK single points on r²SCAN's structures, in the DFT code (28 atoms): 462 s on 16 vCPUs (Intel Xeon Platinum 8488C)."]}